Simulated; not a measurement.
{"material": "ZrO2 with La on 12.5% of the cation sites and Ta on 12.5% of the cation sites, stress-free", "series": ["Fluorite oxides with 4 La on cation sites and 4 Ta on cation sites, in a cell of 32 formula units, stress-free: the host changes", "ZrO2 with 4 X on cation sites and 4 Ta on cation sites, in a cell of 32 formula units, stress-free: the element X changes", "ZrO2 with n La on cation sites and n Ta on cation sites, in a cell of 32 formula units, stress-free: the number n changes"], "method": "Plane-wave PAW DFT in our DFT code, with static nuclei, in a neutral periodic cell of 32 formula units, Zr24La4Ta4O64. Structures were searched with the learned potential PET-MAD, which also proposed the steps, and relaxed on r²SCAN+rVV10's forces at the k-point (¼, ¼, ¼). Values in r²SCAN, PBEsol and LDA are each relaxed again in that functional, on its own lattice, and HSE06's are single points on the r²SCAN+rVV10 structures. Energies, gaps and charges are taken on four k-points that include Γ, after a search for lower electronic states, which also tries spin in the main method, and in the others if the gap is narrow. A gap is between the last filled and the first empty level there, a defect's included. The smooth cutoff is centred at 570 eV, or 510 eV in HSE06. The cell's edges are free and its angles held, but for the monoclinic phase's own. The polar phase's long axis is a, its polar and spacer layers alternate along b, and its polar axis is c. Space groups are those of the pure oxides. Each phase was tested for a plateau by relaxing its atoms further, towards 0.001 eV/Å, and then its cell if they moved, and any fall of over 0.5 meV per formula unit was kept. The cations are in one fixed quasi-random arrangement. Coordinations are Hoppe's effective ones, with their weighted bond lengths. The search for the tetragonal phase leans against forms in which Hf and Zr lose their eighth bond, and of two searches for a sevenfold phase, one that keeps it whole is preferred to one that half collapses. Two cells' levels are lined up by the mean electrostatic potential at their O atoms. There is no vibrational, surface or interface energy.", "known_errors": ["The checks against measurements give mean differences, for r²SCAN+rVV10 unless another method is named. Our marks were set beforehand. A value's is in brackets, and changes between compositions or stresses have to be within 50% of their size, with 80% going the right way.", "The polar phase's lattice constants, against measured ones of HfO2 with Ce, Y or Zr and of ZrO2: 0.6% off on 16 values (mark 1%). This met our marks.", "The HSE06 gap, against a film of Hf0.5Zr0.5O2: 6% too high on 1 value (mark 10%). This met our marks.", "The tetragonal phase's energy over the monoclinic's at 0 K, against the heats of that change in hot HfO2 and ZrO2: 28% too high on 2 values (mark 30%); the change is 98% off. This missed our marks.", "Whether the dopants with which one lab found a high remanent polarisation (Y, La, Sr, Ba, Nd, Sm and Er) favour polar over monoclinic HfO2, at 6.25%, more than those with a low one (Al, Ga, In, Mg, Co and Ni): 42 of 42 pairs go the right way. This met our marks. The order within either group wasn't tested.", "Which way HfO2's phases move with more Y, Sr, Ba, Mg or Ce, against experiment: 5 of 6 go the right way. This met our marks. The wrong one is Mg's.", "Other dopants weren't checked, nor the effects of vacancies or strain.", "VASP's r²SCAN+rVV10 differs by 6% on 23 energies (of 36 meV per formula unit on average).", "In undoped crystals, on 33 energies (of 47 meV per formula unit on average), the differences from the RPA are 6% for r²SCAN+rVV10, 33% for r²SCAN, 13% for PBEsol, 35% for LDA and 50% for HSE06.", "A doped cell's stress-free phases are searched twice, the second time harder. So a lower form may remain.", "Another quasi-random arrangement of the dopants changed 84 energies between phases by 24% on average, and 28 meV per formula unit at most."], "doubts": ["Some of these results are doubtful; see the notes after them."], "energy_over_the_polar_phase_meV_per_formula_unit": {"monoclinic (P2₁/c)": {"r²SCAN+rVV10": 14.0, "r²SCAN": 10.3, "PBEsol": -5.9, "LDA": 5.5, "HSE06": 3.2, "methods_agree_on_the_sign": "no"}, "antipolar orthorhombic (Pbca)": {"r²SCAN+rVV10": 1.5, "r²SCAN": 15.2, "PBEsol": 1.3, "LDA": -3.2, "HSE06": 19.0, "methods_agree_on_the_sign": "no"}, "tetragonal (P4₂/nmc)": {"r²SCAN+rVV10": -36.7, "r²SCAN": -27.2, "PBEsol": -34.8, "LDA": -45.8, "HSE06": -24.8, "methods_agree_on_the_sign": "yes"}}, "lowest_of_these": {"r²SCAN+rVV10": "tetragonal", "r²SCAN": "tetragonal", "PBEsol": "tetragonal", "LDA": "tetragonal", "HSE06": "tetragonal"}, "r²SCAN+rVV10_over_the_polar_phase_in_two_other_quasi_random_arrangements_searched_once_meV_per_formula_unit": [{"monoclinic": -13.0, "antipolar": -10.4, "tetragonal": -17.7}, "no polar phase was found"], "changes": {"from": "ZrO2, stress-free", "the monoclinic (P2₁/c) phase's energy over the polar phase's, in meV per formula unit": {"r²SCAN+rVV10": 48.2, "r²SCAN": 60.7, "PBEsol": 46.8, "LDA": 45.0, "HSE06": 65.9, "methods_agree_on_the_sign": "yes"}, "the antipolar orthorhombic (Pbca) phase's energy over the polar phase's, in meV per formula unit": {"r²SCAN+rVV10": 15.3, "r²SCAN": 25.2, "PBEsol": 12.5, "LDA": 10.0, "HSE06": 26.4, "methods_agree_on_the_sign": "yes"}, "the tetragonal (P4₂/nmc) phase's energy over the polar phase's, in meV per formula unit": {"r²SCAN+rVV10": -63.5, "r²SCAN": -57.6, "PBEsol": -60.8, "LDA": -55.9, "HSE06": -56.5, "methods_agree_on_the_sign": "yes"}, "the polar phase's gap, in eV": {"r²SCAN+rVV10": -0.29, "r²SCAN": -0.21, "PBEsol": -0.24, "LDA": -0.47, "HSE06": -0.29, "methods_agree_on_the_sign": "yes"}, "the polar phase's last filled and first empty levels, in eV": {"HSE06": [0.05, -0.23]}}, "phases": {"polar orthorhombic (Pca2₁)": {"search": "PET-MAD relaxed 51 starts, of which 51 kept this phase, and r²SCAN+rVV10 refined 3.", "r²SCAN+rVV10": {"a_b_c_A": [5.361, 5.124, 5.175], "volume_per_cation_site_A3": 35.55, "by_element": {"La": {"coordination": 7.2, "bond_A": 2.401, "bader_charge_e": 2.16}, "Zr": {"coordination": 6.3, "bond_A": 2.142, "bader_charge_e": 2.69}, "Ta": {"coordination": 5.5, "bond_A": 1.98, "bader_charge_e": 3.01}, "O": {"coordination": 3.0, "bond_A": 2.125, "bader_charge_e": -1.33}}, "mean_anion_shifts_from_fluorite_A": {"tetragonal_along_a": 0.365, "polar_along_c": 0.169, "antipolar_along_c": 0.199}, "rms_shift_from_the_pure_phase_A": 0.33}, "r²SCAN": {"a_b_c_A": [5.42, 5.134, 5.193]}, "PBEsol": {"a_b_c_A": [5.341, 5.113, 5.161]}, "LDA": {"a_b_c_A": [5.247, 5.076, 5.107]}, "gap_eV": {"r²SCAN+rVV10": 4.11, "r²SCAN": 4.19, "PBEsol": 3.63, "LDA": 3.43, "HSE06": 5.23}}, "monoclinic (P2₁/c)": {"search": "PET-MAD relaxed 51 starts, of which 51 kept this phase, and r²SCAN+rVV10 refined 4.", "r²SCAN+rVV10": {"a_b_c_A": [5.28, 5.167, 5.3], "angles_deg": [90.0, 90.0, 98.2], "volume_per_cation_site_A3": 35.78, "by_element": {"La": {"coordination": 6.6, "bond_A": 2.358, "bader_charge_e": 2.13}, "Zr": {"coordination": 6.6, "bond_A": 2.149, "bader_charge_e": 2.68}, "Ta": {"coordination": 6.4, "bond_A": 2.045, "bader_charge_e": 3.02}, "O": {"coordination": 3.2, "bond_A": 2.143, "bader_charge_e": -1.33}}}, "r²SCAN": {"a_b_c_A": [5.355, 5.199, 5.295], "angles_deg": [90.0, 90.0, 98.7]}, "PBEsol": {"a_b_c_A": [5.315, 5.174, 5.278], "angles_deg": [90.0, 90.0, 99.0]}, "LDA": {"a_b_c_A": [5.235, 5.125, 5.247], "angles_deg": [90.0, 90.0, 98.6]}, "gap_eV": {"r²SCAN+rVV10": 3.68, "r²SCAN": 3.72, "PBEsol": 3.2, "LDA": 3.16, "HSE06": 4.8}, "last_filled_and_first_empty_levels'_shifts_from_the_polar_phase_eV": {"HSE06": [0.14, -0.29]}}, "antipolar orthorhombic (Pbca)": {"search": "PET-MAD relaxed 51 starts, of which 51 kept this phase, and r²SCAN+rVV10 refined 2.", "r²SCAN+rVV10": {"a_b_c_A": [5.292, 5.097, 5.144], "volume_per_cation_site_A3": 34.69, "by_element": {"La": {"coordination": 6.8, "bond_A": 2.374, "bader_charge_e": 2.14}, "Zr": {"coordination": 6.7, "bond_A": 2.156, "bader_charge_e": 2.69}, "Ta": {"coordination": 6.5, "bond_A": 2.045, "bader_charge_e": 3.02}, "O": {"coordination": 3.2, "bond_A": 2.146, "bader_charge_e": -1.33}}}, "r²SCAN": {"a_b_c_A": [5.304, 5.111, 5.162]}, "PBEsol": {"a_b_c_A": [5.279, 5.087, 5.133]}, "LDA": {"a_b_c_A": [5.238, 5.052, 5.089]}, "gap_eV": {"r²SCAN+rVV10": 3.68, "r²SCAN": 3.71, "PBEsol": 3.21, "LDA": 3.17, "HSE06": 4.79}, "last_filled_and_first_empty_levels'_shifts_from_the_polar_phase_eV": {"HSE06": [0.15, -0.3]}}, "tetragonal (P4₂/nmc)": {"search": "PET-MAD relaxed 75 starts, of which 75 kept this phase, and r²SCAN+rVV10 refined 5.", "r²SCAN+rVV10": {"a_b_c_A": [5.171, 5.237, 5.162], "volume_per_cation_site_A3": 34.95, "by_element": {"La": {"coordination": 7.9, "bond_A": 2.429, "bader_charge_e": 2.16}, "Zr": {"coordination": 6.7, "bond_A": 2.158, "bader_charge_e": 2.69}, "Ta": {"coordination": 4.9, "bond_A": 1.948, "bader_charge_e": 2.98}, "O": {"coordination": 3.0, "bond_A": 2.139, "bader_charge_e": -1.33}}, "rms_shift_from_the_pure_phase_A": 0.25, "share_of_Hf_and_Zr_with_eight_bonds_of_those_that_vacancies_allow": 0.75}, "r²SCAN": {"a_b_c_A": [5.182, 5.265, 5.172]}, "PBEsol": {"a_b_c_A": [5.158, 5.212, 5.146]}, "LDA": {"a_b_c_A": [5.12, 5.156, 5.107]}, "gap_eV": {"r²SCAN+rVV10": 4.22, "r²SCAN": 4.23, "PBEsol": 3.67, "LDA": 3.61, "HSE06": 5.35}, "last_filled_and_first_empty_levels'_shifts_from_the_polar_phase_eV": {"HSE06": [-0.05, 0.06]}}, "non-polar orthorhombic (Pbcn)": {"search": "PET-MAD relaxed 27 starts, of which 0 kept this phase, and r²SCAN+rVV10 refined 2.", "not_found": "In r²SCAN+rVV10 it relaxed to a structure nearer to the tetragonal phase. It ended 0.25 Å rms from the pure tetragonal phase, with 0 atoms over 0.7 Å from its sites, and 11% of the way to the polar phase. That end lies at -36.7 meV per formula unit from the polar phase."}}, "r²SCAN+rVV10_structure_of_the_polar_phase": {"cell_A": [[10.723, 0.0, 0.0], [0.0, 10.248, 0.0], [0.0, 0.0, 10.351]], "fractional_positions": {"La": "0.9994 0.0050 0.0009; 0.4948 0.2417 0.2607; 0.5024 0.5009 0.5138; 0.7516 0.7536 0.9856", "Zr": "0.0089 0.9952 0.4964; 0.9936 0.2511 0.2557; 0.9882 0.2473 0.7517; 0.0162 0.5031 0.9995; 0.0296 0.4964 0.4968; 0.9957 0.7415 0.2375; 0.9892 0.7358 0.7314; 0.2370 0.0118 0.2477; 0.2326 0.0112 0.7491; 0.2621 0.2418 0.9974; 0.2641 0.2316 0.5044; 0.2384 0.5104 0.7636; 0.2645 0.7654 0.0218; 0.2588 0.7485 0.4991; 0.5200 0.0250 0.9984; 0.5119 0.9965 0.5059; 0.4791 0.2387 0.7515; 0.5044 0.5136 0.9967; 0.5043 0.7533 0.2549; 0.7442 0.0017 0.2490; 0.7587 0.9962 0.7413; 0.7585 0.2579 0.0025; 0.7662 0.2279 0.4998; 0.7705 0.7305 0.4764", "Ta": "0.2389 0.5119 0.2477; 0.4652 0.7605 0.7643; 0.7199 0.4990 0.2482; 0.7313 0.4951 0.7504", "O": "0.1399 0.1532 0.1333; 0.1099 0.1332 0.3754; 0.1372 0.1337 0.6241; 0.1210 0.1545 0.8680; 0.0745 0.4163 0.1827; 0.1921 0.3962 0.4078; 0.0743 0.4018 0.6683; 0.1764 0.4061 0.9271; 0.1591 0.6278 0.1222; 0.1094 0.6316 0.3663; 0.1557 0.6284 0.6199; 0.0953 0.6334 0.8652; 0.1122 0.8771 0.1544; 0.1734 0.8961 0.4110; 0.0818 0.8921 0.6510; 0.1803 0.8952 0.9035; 0.3769 0.1070 0.1183; 0.3582 0.0832 0.3849; 0.3875 0.0982 0.6308; 0.3622 0.1130 0.8737; 0.3162 0.3684 0.1676; 0.4344 0.3014 0.4641; 0.3177 0.3473 0.6780; 0.4177 0.3592 0.9188; 0.3999 0.6137 0.1387; 0.3434 0.6067 0.3744; 0.3919 0.6242 0.6580; 0.3455 0.6265 0.8937; 0.3457 0.8549 0.1789; 0.4310 0.8310 0.4311; 0.3224 0.8509 0.6717; 0.4252 0.8568 0.9191; 0.6496 0.1286 0.1259; 0.6267 0.1136 0.3935; 0.6412 0.1269 0.6366; 0.5985 0.1817 0.8980; 0.5875 0.4028 0.1449; 0.6799 0.3767 0.3876; 0.5792 0.3947 0.6992; 0.6860 0.4323 0.9239; 0.6412 0.6317 0.1340; 0.6164 0.6259 0.3689; 0.6810 0.6132 0.6163; 0.5852 0.6415 0.8515; 0.5904 0.8923 0.1432; 0.6646 0.8729 0.3837; 0.5699 0.8693 0.6608; 0.6564 0.9338 0.8900; 0.8824 0.1486 0.1340; 0.8645 0.1038 0.3784; 0.8963 0.1200 0.6227; 0.8451 0.1325 0.8660; 0.8330 0.3873 0.1599; 0.9303 0.3414 0.4264; 0.8208 0.3599 0.6656; 0.9272 0.3507 0.9173; 0.9173 0.6408 0.0915; 0.8525 0.6048 0.3338; 0.9193 0.6314 0.5788; 0.8554 0.6049 0.8295; 0.8566 0.8807 0.1495; 0.9267 0.8454 0.3912; 0.8284 0.8678 0.6125; 0.8991 0.8689 0.8484"}}, "notes_on_the_results": {"doubts": ["The cell that is listed as the polar phase is strongly distorted, and lies 39% of the way to the tetragonal phase. The other energies count from it."]}, "run_times": ["one phase's search with PET-MAD, and its r²SCAN+rVV10 relaxations in our DFT code, 20 runs (96 atoms): 100 to 845 s each on 8 vCPUs (AMD EPYC).", "tighter r²SCAN+rVV10 relaxations of the phases in our DFT code, 12 runs (96 atoms): 51 to 165 s each on 8 vCPUs (AMD EPYC, Intel Xeon).", "r²SCAN+rVV10 single points in our DFT code, with a search for lower electronic states and Bader charges (96 atoms): 513 s on 16 vCPUs (AMD EPYC).", "the phases, bands and saddle relaxed again in r²SCAN, in our DFT code, with steps from PET-MAD (96 atoms): 1,414 s on 8 vCPUs (AMD EPYC).", "tighter r²SCAN relaxations of the phases in our DFT code (96 atoms): 200 s on 8 vCPUs (AMD EPYC).", "r²SCAN single points in our DFT code, with a search for lower electronic states (96 atoms): 302 s on 16 vCPUs (AMD EPYC).", "the phases, bands and saddle relaxed again in PBEsol, in our DFT code, with steps from PET-MAD (96 atoms): 1,160 s on 8 vCPUs (AMD EPYC).", "tighter PBEsol relaxations of the phases in our DFT code (96 atoms): 171 s on 8 vCPUs (AMD EPYC).", "PBEsol single points in our DFT code, with a search for lower electronic states (96 atoms): 57 s on 16 vCPUs (AMD EPYC).", "the phases, bands and saddle relaxed again in LDA, in our DFT code, with steps from PET-MAD (96 atoms): 1,553 s on 8 vCPUs (AMD EPYC).", "tighter LDA relaxations of the phases in our DFT code (96 atoms): 141 s on 8 vCPUs (Intel Xeon).", "LDA single points in our DFT code, with a search for lower electronic states (96 atoms): 147 s on 16 vCPUs (AMD EPYC).", "HSE06 single points in our DFT code, with a search for lower electronic states (96 atoms): 54 s on one H200.", "r²SCAN+rVV10 single points in our DFT code, with a search for lower electronic states (96 atoms): 86 s on 16 vCPUs (AMD EPYC)."]}